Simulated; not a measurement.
{"formula": "C8H2Cu2O6", "space_group": "R-3", "property": "Bader charges", "method": {"name": "r²SCAN+rVV10, with Bader's analysis of the density", "program": "our DFT code", "known_error": "In our tests on over 100 crystals, our DFT code's and VASP's mean charges of an element differed by 0.01 e in the median, and by about 0.3 e at most, in perchlorates, where our DFT code's match a calculation with all the electrons."}, "notes": ["Sites are numbered by element in the order of the structure's list, and are given only where an element's atoms differ by 0.05 e or more.", "A Bader charge is not an oxidation state: in a salt it's usually smaller, and in an alloy it also counts how the atoms share the space.", "Our own script averages the atoms' charges, and gives any maximum of the density on a bond between two like atoms of a non-metal or metalloid to those atoms.", "The remaining notes are on the crystal's structure and ground state.", "r²SCAN binds monovalent Cu in oxides too weakly against divalent Cu and the metal, by about 0.1 eV for each Cu atom in our test against measurement. So it makes Cu₂O unstable against CuO and Cu, though the real one is stable.", "Without a U, the gap in r²SCAN+rVV10 of a compound with moments on an open d shell can be several times too narrow.", "r²SCAN+rVV10 can choose the wrong magnetic order, or give one to a crystal that really has none."], "values": {"mean_charges_e": {"Cu": 1.22, "H": 0.1, "C": 0.57, "O": -1.2}, "charges_of_unlike_sites_e": {"C1": -0.02, "C2": 1.67, "C3": 0.64, "C4": 0.01, "O1": -1.24, "O2": -1.18, "O3": -1.2}, "mean_basin_volumes_Å3": {"Cu": 11.4, "H": 5.8, "C": 8.8, "O": 14.1}}, "structure": {"cell": {"a": 25.828, "c": 6.216}, "sites": [["Cu", "18f", 0.0155, 0.2952, 0.1542], ["H", "18f", 0.0374, 0.5308, 0.1309], ["C", "18f", 0.0058, 0.4602, 0.3621], ["C", "18f", 0.0088, 0.4192, 0.2029], ["C", "18f", 0.0151, 0.5577, 0.4249], ["C", "18f", 0.0212, 0.5174, 0.2932], ["O", "18f", 0.0226, 0.6372, 0.7735], ["O", "18f", 0.0269, 0.6102, 0.3403], ["O", "18f", 0.0406, 0.4414, 0.0371]], "relaxed_in": "r²SCAN+rVV10", "starting_structure": "a measured one from the Crystallography Open Database"}, "ground_state": {"method": "r²SCAN+rVV10", "program": "our DFT code", "energy_above_hull_meV_per_atom": 236, "magnetic_order": "antiferromagnetic"}, "notes_on_the_results": {"notes": ["The basins leave out 52% of the cell, where the density is under 0.001 electrons per bohr³."]}, "run_times": {"this_property": ["Our DFT code, r²SCAN+rVV10 single point with Bader charges (108 atoms, 3×3×3 k-mesh, spin-polarised): 4.2 min on 16 vCPUs (AMD EPYC)."]}}